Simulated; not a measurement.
{"formula": "V2MoSn", "space_group": "P4/mmm", "property": "plasma frequency and Fermi velocity", "method": {"name": "r²SCAN", "program": "The DFT code and BoltzTraP2 26.3.1", "known_error": "In our tests on 28 metals, its plasma frequencies missed the measured ones by 13% in the median and were mostly too high, most of all in the magnets Fe and FeSn, at 1.7 and 2.6 times the measured."}, "notes": ["BoltzTraP2 interpolated the bands from 288 irreducible k-points. The sums over the Fermi surface are at 300 K, without spin–orbit coupling. The plasma frequency is Drude's, unscreened. All electrons are taken to have one mean free path λ, which isn't calculated. Correlations that make electrons heavier are left out.", "These are the figures of the magnetic order that is given, and can change much with that order.", "The remaining notes are on the crystal's structure and ground state.", "r²SCAN puts grey tin, the reference for Sn, about 0.1 eV per atom too far below white tin, the metal (against the real difference in Mehl et al., arXiv:2010.07168). So a metal's formation energy can be about 0.1 eV too high for each Sn atom, as our fit to measured intermetallics also finds, with a wide scatter. That changes its energy above the hull only where elemental Sn is a competing phase."], "caution": "The crystal's structure or ground state is in some doubt; see the notes after the results.", "values": {"plasma_frequency_eV": 3.57, "rms_fermi_velocity_1e5_m_per_s": 3.67, "resistivity_times_mean_free_path_1e-16_ohm_m2": 14.9, "lowest_plasma_frequency_eV": 3.56, "highest_plasma_frequency_eV": 3.6, "resistivity_times_mean_free_path_along_best_axis_1e-16_ohm_m2": 13.3, "resistivity_times_mean_free_path_along_worst_axis_1e-16_ohm_m2": 15.8, "spin_polarisation_of_current_percent": -10}, "structure": {"cell": {"a": 3.287, "c": 5.83}, "sites": [["V", "2g", 0, 0, 0.2223], ["Mo", "1c", 0.5, 0.5, 0], ["Sn", "1d", 0.5, 0.5, 0.5]], "relaxed_in": "r²SCAN", "starting_structure": "a calculated one from the Alexandria database"}, "ground_state": {"method": "r²SCAN", "program": "dft", "energy_above_hull_meV_per_atom": 107, "magnetic_order": "ferromagnetic", "kind_of_order_is_decided_in_this_method": false}, "notes_on_the_results": {"notes": ["The plasma frequency is 3.56 eV in the ab plane and 3.60 along c, with a root mean square of 3.57.", "The resistivity times λ is 15.8 × 10⁻¹⁶ Ω m² in the ab plane and 13.3 along c, with a harmonic mean of 14.9.", "The mean plasma frequency is 2.39 eV for the majority spin and 2.65 eV for the minority spin, which add in squares. In these sums the two spins have 0.29 and 0.28 states per eV and atom, with root-mean-square velocities of 3.45 and 3.89 × 10⁵ m/s. With one relaxation time, the current's spin polarisation is 10%, in favour of the minority spin.", "The remaining notes are on the crystal's structure and ground state.", "The magnetic order is undecided, since the lowest states are too close to rank with confidence. DFT often gives a metal weak moments that the real one lacks, so this one's may not be real."]}, "run_times": {"this_property": ["r²SCAN single point with band energies (4 atoms, 3,136 k-points, bands at 126 k-points, spin-polarised): 55 s on 4 vCPUs (Intel Xeon).", "r²SCAN single point with band energies, 2 runs (4 atoms, 3,136 k-points, spin-polarised): 6 s (bands at 288 k-points) and 15 s (bands at 320 k-points) on 16 vCPUs.", "BoltzTraP2, band interpolation and Boltzmann transport, 2 runs (4 atoms, 12 bands): 7 s (126 irreducible k-points) and 8 s (288 irreducible k-points) on 4 vCPUs (AMD EPYC).", "Together these used 10 vCPU-minutes."]}}